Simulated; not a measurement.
{"formula": "Rb3Ac3HfO8", "space_group": "R-3m", "property": "relaxed structure and formation energy", "method": {"name": "r²SCAN", "program": "dft", "known_error": "On oxides and halides in our tests, it missed measured formation enthalpies by 0.07 eV per atom and volumes by 1% on average."}, "notes": ["A learned potential took the relaxation's first steps, and DFT finished it. No distortion of lower symmetry was looked for, except any that an order of spins or orbitals brings, so the crystal may be unstable against one.", "The values with spin–orbit coupling rest on a further run, with no atom moved. All the others leave it out.", "The hull is built from a list of measured and predicted phases of these elements, in the same method. Most of those were relaxed by a learned potential and then loosely by DFT, which in a few left the potential's cell as it was.", "In our tests the cohesive energies of 22 transition metals missed by 0.4 eV per atom on average, and a compound carries its elements' errors in proportion.", "A label such as O1 counts that element's sites, in the structure's order.", "The formation energy is relative to bcc Rb, fcc Ac, hcp Hf and O₂ molecules.", "Our list of phases has no other structure of this formula, so none was compared.", "Actinium has no stable isotope, so this crystal is radioactive.", "The gap in r²SCAN is typically 20 to 30% too narrow, by our tests.", "With spin–orbit coupling a gap in r²SCAN is usually too narrow, so it needn't be nearer the real one than the gap without."], "structure": {"cell": {"a": 7.421, "c": 19.809}, "sites": [["Rb", "9d", 0.5, 0, 0.5], ["Ac", "9e", 0.5, 0, 0], ["Hf", "3a", 0, 0, 0], ["O", "6c", 0, 0, 0.2707], ["O", "18h", 0.1433, 0.8567, 0.0557]], "relaxed_in": "r²SCAN", "before_relaxation": {"source": "a calculated one from the Alexandria database", "space_group": "R-3m", "cell": {"a": 7.445, "c": 20.035}, "sites": [["Rb", "9d", 0.5, 0, 0.5], ["Ac", "9e", 0.5, 0, 0], ["Hf", "3a", 0, 0, 0], ["O", "6c", 0, 0, 0.2712], ["O", "18h", 0.1438, 0.8562, 0.0552]]}}, "values": {"formation_energy_eV_per_atom": -2.942, "energy_above_hull_meV_per_atom": 69, "cohesive_energy_eV_per_atom": 5.74, "band_gap_eV": 2.92, "gap_is_direct": true, "least_direct_gap_eV": 2.92, "density_g_per_cm3": 6.56, "volume_Å3_per_atom": 21.0, "magnetic_order": "none", "formation_energy_with_spin_orbit_eV_per_atom": -2.941, "band_gap_with_spin_orbit_eV": 2.66, "least_direct_gap_with_spin_orbit_eV": 2.66, "dimensions_of_bonding": 3, "is_polar": false, "nearest_neighbours_Å": {"Hf–O": 2.15, "Ac–O": 2.48, "Rb–O": 2.97}, "neighbours": {"Rb": "6 O (2 at 2.97 and 4 at 2.98 Å)", "Ac": "6 O (2 at 2.48 and 4 at 2.56 Å) [AcO₆ octahedron, angles 68 to 112°]", "Hf": "6 O at 2.15 Å [HfO₆ octahedron, angles 84 to 96°]", "O1": "3 Ac at 2.48 Å and 3 Rb at 2.97 Å", "O2": "1 Hf at 2.15 Å, 2 Ac at 2.56 Å and 2 Rb at 2.98 Å"}, "shortest_distances_of_other_pairs_Å": {"Rb–Rb": 3.71, "Ac–Ac": 3.71, "Ac–Hf": 3.71, "Rb–Ac": 3.94, "Rb–Hf": 3.94}, "lowest_mixture_of_other_formulas": [{"formula": "Rb2HfO3", "space_group": "Cmcm", "share_of_atoms": 0.4, "formation_energy_eV_per_atom": -2.698, "structure_is_by_analogy": true}, {"formula": "Ac2O3", "space_group": "P-3m1", "share_of_atoms": 0.333, "formation_energy_eV_per_atom": -3.6, "structure_is_from": "the Materials Project"}, {"formula": "RbAcO2", "space_group": "R-3m", "share_of_atoms": 0.267, "formation_energy_eV_per_atom": -2.748, "structure_is_by_analogy": true}], "energy_above_that_mixture_meV_per_atom": 69}, "notes_on_the_results": {"notes": ["Through its 6 O, Ac shares edges with 4 Ac and 2 Hf. Through its 6 O, Hf shares edges with 6 Ac. That count leaves out Rb.", "No moments survive from a start with parallel spins.", "The band gap is direct, at Γ."]}, "run_times": {"relaxation_and_ground_state": ["The learned potential PET-MAD, first guess at the structure, which DFT may not use (15 atoms): 14 s on 4 vCPUs (AMD EPYC).", "r²SCAN single point, 3 runs (15 atoms): from 14 s (25 k-points) to 43 s (3×3×3 k-mesh, spin-polarised) on 4 vCPUs (Intel Xeon), summing to 79 s.", "r²SCAN relaxation (15 atoms, 3×3×3 k-mesh, 6 steps): 70 s on 4 vCPUs (Intel Xeon).", "r²SCAN single point with band energies, 2 runs (15 atoms, 3×3×3 k-mesh): 13 s (bands at 3 k-points) and 26 s (bands at 32 k-points) on 4 vCPUs (Intel Xeon).", "r²SCAN+SOC single point with band energies, 2 runs (15 atoms, 25 k-points): 56 s (bands at 9 k-points) and 78 s (with a search for the band edges over many further k-points) on 16 vCPUs.", "Together these used 49 vCPU-minutes."]}}